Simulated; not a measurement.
{"formula": "Li2BeB2O5", "space_group": "C2/c", "property": "relaxed structure and formation energy", "method": {"name": "r²SCAN", "program": "dft", "known_error": "On oxides and halides in our tests, it missed measured formation enthalpies by 0.07 eV per atom and volumes by 1% on average. Its competing phases and elements may have used any of our builds. Put on one zero, their energies agreed within 0.13 meV per atom in nine of ten, but about one magnetic run in fifty ended in another state."}, "notes": ["A learned potential took the relaxation's first steps, and DFT finished it. No distortion of lower symmetry was looked for, except any that an order of spins or orbitals brings, so the crystal may be unstable against one.", "The hull is built from a list of measured and predicted phases of these elements, in the same method. Most of those were relaxed by a learned potential and then loosely by DFT, which in a few left the potential's cell as it was.", "A label such as O1 counts that element's sites, in the structure's order.", "The formation energy is relative to bcc Li, hcp Be, α-rhombohedral B and O₂ molecules.", "Our list of phases has no other structure of this formula, so none was compared.", "The gap in r²SCAN is typically 20 to 30% too narrow, by our tests."], "values": {"formation_energy_eV_per_atom": -2.612, "energy_above_hull_meV_per_atom": 33, "cohesive_energy_eV_per_atom": 5.97, "band_gap_eV": 6.41, "gap_is_direct": false, "least_direct_gap_eV": 6.49, "density_g_per_cm3": 2.34, "volume_Å3_per_atom": 8.82, "magnetic_order": "none", "dimensions_of_bonding": 3, "is_polar": false, "nearest_neighbours_Å": {"B–O": 1.35, "Be–O": 1.64, "Li–O": 1.93}, "neighbours": {"Li": "6 O (5 at 1.93 to 2.28 and 1 at 2.72 Å) and 1 Be at 2.54 Å [1 more O at 2.98 Å]", "Be": "4 O (2 at 1.64 and 2 at 1.65 Å) [BeO₄ tetrahedron, angles 106 to 113°]", "B": "3 O (1 at 1.35, 1 at 1.36 and 1 at 1.41 Å)", "O1": "2 B at 1.41 Å (128° apart) and 2 Li at 2.12 Å", "O2": "1 B at 1.35 Å, 1 Be at 1.64 Å and 2 Li at 1.93 and 2.28 Å", "O3": "1 B at 1.36 Å, 1 Be at 1.65 Å and 3 Li (1 at 1.97, 1 at 2.17 and 1 at 2.72 Å)"}, "shortest_distances_of_other_pairs_Å": {"Li–B": 2.49, "Li–Li": 2.8}, "lowest_mixture_of_other_formulas": [{"formula": "LiBO2", "space_group": "I-42d", "share_of_atoms": 0.8, "formation_energy_eV_per_atom": -2.562, "structure_is_from": "the Materials Project"}, {"formula": "BeO", "space_group": "P6_3mc", "share_of_atoms": 0.2, "formation_energy_eV_per_atom": -2.978, "structure_is_from": "the Materials Project"}], "energy_above_that_mixture_meV_per_atom": 33}, "structure": {"cell": {"a": 5.38, "b": 8.301, "c": 7.955, "beta": 96.84}, "sites": [["Li", "8f", -0.0016, 0.2237, 0.0687], ["Be", "4e", 0, 0.7626, 0.25], ["B", "8f", 0.1869, 0.4865, 0.1679], ["O", "4e", 0, 0.4116, 0.25], ["O", "8f", 0.1515, 0.1186, 0.891], ["O", "8f", 0.1857, 0.3511, 0.65]], "relaxed_in": "r²SCAN", "before_relaxation": {"source": "a calculated one from the Open Quantum Materials Database", "space_group": "C2/c", "cell": {"a": 5.355, "b": 8.303, "c": 7.877, "beta": 98.54}, "sites": [["Li", "8f", 0.0014, 0.2238, 0.0713], ["Be", "4e", 0, 0.7653, 0.25], ["B", "8f", 0.1853, 0.4894, 0.1674], ["O", "4e", 0, 0.4142, 0.25], ["O", "8f", 0.1551, 0.1154, 0.8942], ["O", "8f", 0.1862, 0.3476, 0.6516]]}}, "notes_on_the_results": {"notes": ["Through its 6 O, Li shares a face with 1 Li, edges with 2 Li, 2 Be and 1 B, and corners with 2 Li (Li–O–Li 137°), 1 Be and 5 B. Through its 4 O, Be shares edges with 4 Li, and corners with 2 Li and 4 B. Through its 3 O, B shares an edge with 1 Li, and corners with 5 Li, 2 Be and 1 B (B–O–B 128°).", "No moments survive from a start with parallel spins.", "The band gap is indirect, from a point near k = (0, 0.52, 0) to Γ. The least direct gap lies at Γ. Here k is in the reciprocal axes of the conventional cell."]}, "run_times": {"relaxation_and_ground_state": ["The learned potential PET-MAD, first guess at the structure, which DFT may not use (20 atoms): 15 s on 4 vCPUs (Intel Xeon).", "r²SCAN single point (20 atoms, 63 k-points, spin-polarised): 15 s on 4 vCPUs (Intel Xeon).", "r²SCAN single point (20 atoms, 240 k-points): 11 s on 16 vCPUs (Intel Xeon).", "r²SCAN relaxation (20 atoms, 63 k-points, 7 steps): 5 s on 16 vCPUs (Intel Xeon).", "r²SCAN single point with band energies (20 atoms, 63 k-points, bands at 104 k-points): 7 s on 16 vCPUs (Intel Xeon).", "r²SCAN single point with band energies (20 atoms, 63 k-points, bands at 14 k-points): 8 s on 4 vCPUs (Intel Xeon).", "Together these used 8.7 vCPU-minutes."]}}